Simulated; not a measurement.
{"formula": "LaAg2In2", "space_group": "I4/mmm", "property": "optical response and colour of a metal", "method": {"name": "r²SCAN", "program": "dft", "known_error": "In our tests on 21 metals, its reflectance near 633 nm missed the measured one by 4 percentage points in the median, but by 19 to 28 in copper, TiN and AuAl₂, and in an earlier test by 38 in VN."}, "notes": ["The spectrum is that of independent particles, without local fields or spin–orbit coupling. The free electrons' damping isn't calculated, but taken as 0.1 eV. The transitions between bands are smeared by 0.1 eV, and their lifetimes, which would smooth peaks and dips, are left out.", "A reflectance is a flat surface's at normal incidence, and the colour is that of its mirror reflection in daylight. They and ε are means over polarisations. The film is free-standing and has that mean ε, and the sunlight is AM1.5G. The sphere is far smaller than the wavelength, and a value for a range is a mean over photon energy. The dip is the lowest clear local minimum from 390 to 750 nm, and its place is only rough.", "r²SCAN puts the filled d bands of Ag too high, so any transitions from them begin too low, in a true metal by some tenths of an eV. r²SCAN misplaces the f levels of La, so the transitions from or to them are unreliable.", "The lowest plasmon is taken as the first energy at which ε₁ rises through zero with an ε₂ under 2, or under 5 if that zero is sharp. The strongest peak of energy loss can lie far higher. Over 8 eV ε₁ often grazes zero, so the plasmon can be many eV wide, and another zero could have counted. Its energy hasn't been tested against measurement."], "values": {"unscreened_plasma_energy_of_free_electrons_eV": 5.16, "least_unscreened_plasma_energy_over_polarisations_eV": 4.75, "polarisation_of_plasmon_and_onset": "along c", "lowest_plasmon_eV": 10.6, "interband_onset_eV": null, "reflectance_percent": {"450 nm": 39, "550 nm": 52, "633 nm": 59, "650 nm": 59}, "permittivity_at_633_nm": {"ε1": -6.1, "ε2": 14}, "dip_in_reflectance": {"wavelength_nm": 480, "reflectance_percent": 36}, "interband_ε2": {"0.5 eV": 42, "0.75 eV": 35, "1 eV": 23, "1.25 eV": 15, "1.5 eV": 14, "2 eV": 13, "3 eV": 8.8, "5 eV": 7.5}, "plasmonic_quality_−ε1/ε2_at_633_nm": 0.44, "colour_CIELAB": {"L*": 77, "a*": 4, "b*": 16, "C*": 16}, "sunlight_absorbed_by_an_opaque_piece_percent": 40, "daylight_through_a_10_nm_film_percent": 41, "width_of_hyperbolic_range_eV": 0.0, "absorption_of_a_small_sphere_in_water_um2_per_um3": {"400 to 700 nm": 25, "700 to 1350 nm": 6.7}, "mean_interband_ε2_from_800_to_2500_nm": 24}, "structure": {"cell": {"a": 4.713, "c": 11.126}, "sites": [["La", "2a", 0, 0, 0], ["Ag", "4d", 0, 0.5, 0.25], ["In", "4e", 0, 0, 0.3765]], "relaxed_in": "r²SCAN", "starting_structure": "a calculated one from the Alexandria database"}, "ground_state": {"method": "r²SCAN", "program": "dft", "energy_above_hull_meV_per_atom": 39, "magnetic_order": "none"}, "notes_on_the_results": {"notes": ["The free electrons' plasma energy is 5.16 eV (4.8 across c and 5.9 along c). The plasmon is given for light polarised along c, where the crystal conducts best. That polarisation's ε₁ first rises through zero at 3.39 eV, but with an ε₂ of 8.1 that is too damped to count as a plasmon. The lowest zero that is sharp, or has little loss, is the plasmon at 10.60 eV.", "Up to 8 eV, the mean ε₂ of the transitions between bands has a local peak of 11 at 4.0 eV. For light polarised along c, the ε₂ of the transitions between bands is already over 1 at 0.3 eV, the lowest energy that is looked at, so no onset is given. A clear window, in which it stays under 1 just above the plasmon, is looked for only where the plasmon lies under 5 eV.", "Between 0.5 and 5 eV, a small sphere of it in water absorbs with its most prominent peak at 2.47 eV, where its cross-section for each volume is 33 μm² per μm³ and ε is −0.88 + 7.0i for the polarisation that absorbs most. By 5 eV that cross-section has risen further, to 68. The sphere's plasmon needs ε₁ near −3.5 and a small ε₂.", "From 2.53 eV to 3.38 eV, ε₁ is negative for one polarisation and positive for another, and that is the widest of several such stretches. But to count as hyperbolic it has to be larger in size than ε₂ in both, and no such range is 0.05 eV wide. Within that stretch it comes nearest at 2.84 eV, where ε is 2.3 + 9.0i across c and −1.9 + 8.5i along c."]}, "run_times": {"this_property": ["r²SCAN single point with independent-particle optics (5 atoms, 512 k-points, 86 bands, k·p interpolation between the k-points): 60 s on 4 vCPUs (AMD EPYC)."]}}